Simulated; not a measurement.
{"series": "RhCp(CO)2* + O* → RhCp(CO)* + CO2* (Cp is cyclopentadienyl, C5H5) on Rh(211)", "what_changes": "the layer that covers the face", "about": "These values are gathered from the members' own records, and the series may have further members that aren't given here. A pair of members is compared in the methods that have both. The methods disagree on it if two put it in opposite orders, each by more than any stated margin, and it's otherwise too close to tell if one is within that margin. Signs are counted likewise. A percentage is null where the mean size is within the margin. Agreement between methods doesn't show that they're right.", "quantities": [{"quantity": "the top above the reactants, in eV", "methods_and_checks": ["Plane-wave PAW DFT. rev-vdW-DF2 made the structures and vibrations, from starts that learned potentials proposed, and r²SCAN+rVV10, optB88-vdW and RPBE are single points on those structures. optB88-vdW is close kin to rev-vdW-DF2, so their agreement shows little. RPBE has no dispersion, so it binds large fragments too weakly, to the slab and to each other. A star marks what is adsorbed. Energies are electronic, with no zero-point energy unless they say so. PET-MAD ran with D3 dispersion. A covered cell keeps its whole layer, and no barrier to getting through that is counted. Against 15 barriers of small molecules on Ru, Rh, Ir and NiAl, derived from measurements (three are those of functionals that match molecular beams, one of them RPBE), the mean absolute error was 0.41 eV (46% of the mean size) in rev-vdW-DF2, 0.50 (55%) in r²SCAN+rVV10, 0.35 (39%) in optB88-vdW and 0.16 (18%) in RPBE. On average rev-vdW-DF2 put the 7 from the gas 0.56 eV (77%) too low, the 5 splittings on the surface 0.29 eV (31%) too low and the 3 recombinations 0.28 eV (22%) too high. In rev-vdW-DF2, 29 differences between them of over 0.2 eV (0.87 on average) were 58% off, and 86% had the right sign. So rev-vdW-DF2 missed our pass mark (0.2 eV and 25%, with differences under 50% off and 85% right in sign). RPBE met it. Trends between faces are barely tested. No measured case had a halogen, a precursor or a large ligand, or was on Mo or a silicide. That check is of clean faces. Among spectators only two values were checked, water's binding among O on Ru and CO's barrier to burning among O on Rh (with 0.44 of a layer, against the measured 0.5), and the mean absolute error was 0.18 eV (20% of the mean size) in rev-vdW-DF2, 0.33 (37%) in r²SCAN+rVV10, 0.18 (21%) in optB88-vdW and 0.27 (30%) in RPBE. These are too few for a pass."], "members": [{"member": "none", "rev-vdW-DF2": 1.56, "r²SCAN+rVV10": 1.59, "optB88-vdW": 1.59, "RPBE": 2.01}, {"member": "O*, 14 in the cell, or 7.9 a nm²", "note": "Its own record lists doubts. ", "rev-vdW-DF2": 1.41, "r²SCAN+rVV10": 1.85, "optB88-vdW": 1.43, "RPBE": 1.32}], "agreement": {"margin": 0.05, "all methods but RPBE": {"on_each_member's_sign": {"agree": 2, "disagree": 0}, "on_each_pair's_order": {"agree": 0, "disagree": 1}}, "all methods": {"on_each_member's_sign": {"agree": 2, "disagree": 0}, "on_each_pair's_order": {"agree": 0, "disagree": 1}}, "r²SCAN+rVV10 against rev-vdW-DF2": {"on_each_member's_sign": {"agree": 2, "disagree": 0}, "on_each_pair's_order": {"agree": 0, "disagree": 1}, "mean_difference": 0.235, "mean_absolute_difference_as_percent_of_the_mean_size": 15.8, "mean_absolute_difference_in_changes_between_members_as_percent_of_their_mean_size": 273.3}, "optB88-vdW against rev-vdW-DF2": {"on_each_member's_sign": {"agree": 2, "disagree": 0}, "on_each_pair's_order": {"agree": 1, "disagree": 0}, "mean_difference": 0.025, "mean_absolute_difference_as_percent_of_the_mean_size": 1.7, "mean_absolute_difference_in_changes_between_members_as_percent_of_their_mean_size": 6.7}, "RPBE against rev-vdW-DF2": {"on_each_member's_sign": {"agree": 2, "disagree": 0}, "on_each_pair's_order": {"agree": 1, "disagree": 0}, "mean_difference": 0.18, "mean_absolute_difference_as_percent_of_the_mean_size": 18.2, "mean_absolute_difference_in_changes_between_members_as_percent_of_their_mean_size": 360.0}}}]}